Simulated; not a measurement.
{"formula": "MnSnF6", "space_group": "R-3", "property": "electric field gradients and quadrupole couplings", "method": {"name": "r²SCAN+U (U = 1.7 eV on Mn)", "program": "dft", "known_error": "In our tests on 74 crystals, none a known magnet or with a U, 83 quadrupole couplings lay typically 10% from the measured ones, but small ones can be far off, and in four salts with nearly degenerate d orbitals Fe's Mössbauer splittings were mostly 1.6 to 3 times too large."}, "notes": ["The gradients are for atoms at rest. Vzz is the tensor's principal value of largest size. A coupling is the size of eQVzz/h, for the isotope's tabulated quadrupole moment Q (Stone, IAEA, INDC(NDS)-0833, 2021).", "Spin–orbit coupling is left out, which can move the gradients at and beside Sn. In our tests it moved some heavy elements' by next to nothing, and Bi's in Bi₂Se₃ by over half.", "The gradients are those of the magnetic state, whose order, uneven filling of the orbitals or slight distortion can give a site a gradient or an asymmetry that the structure's symmetry forbids. Where it makes a site's atoms differ, the largest is given. An NQR line leaves out the hyperfine field of that order, which would split it.", "The remaining notes are on the crystal's structure and ground state.", "In our tests on five chlorides and bromides, the gap in r²SCAN with a U was up to 1.5 eV too narrow. We have tested no fluoride, whose gap may be several eV too narrow.", "r²SCAN+U can choose the wrong magnetic order, or give one to a crystal that really has none."], "values": {"sites": {"Mn": {"Vzz_1e21_V_per_m2": -0.68, "asymmetry": 0.04, "Vzz_axis": "along c", "isotope": "55Mn", "quadrupole_coupling_size_MHz": 5.42, "highest_NQR_line_MHz": 1.63}, "Sn": {"Vzz_1e21_V_per_m2": -0.88, "asymmetry": 0.01}, "F": {"Vzz_1e21_V_per_m2": 13.0, "asymmetry": 0.16}}}, "structure": {"cell": {"a": 5.292, "c": 14.322}, "sites": [["Mn", "3a", 0, 0, 0], ["Sn", "3b", 0, 0, 0.5], ["F", "18f", 0.0119, 0.3845, 0.2468]], "relaxed_in": "r²SCAN+U (U = 1.7 eV on Mn)", "starting_structure": "a calculated one from the Open Quantum Materials Database"}, "ground_state": {"method": "r²SCAN+U", "program": "dft", "energy_above_hull_meV_per_atom": 0, "magnetic_order": "antiferromagnetic"}, "notes_on_the_results": {"notes": ["By Löwdin's projections, Mn's d orbitals hold 5.16 electrons, and dxy + dx²−y² − (dxz + dyz)/2 − dz² is −0.01, with z along the axis of Vzz. These counts move charge from anions to cations, so they compare only between sites with like neighbours, and to about 0.03 electron. A positive imbalance makes Vzz more positive, but uneven p orbitals, which aren't counted, often outweigh it.", "The remaining notes are on the crystal's structure and ground state.", "The crystal's relaxation began in space group P-1 with 8 atoms in the primitive cell, and ended within 0.03 Å of the higher symmetry of space group R-3."]}, "run_times": {"this_property": ["r²SCAN+U single point with electric field gradients (16 atoms, 200 k-points, spin-polarised): 26 s on 16 vCPUs (AMD EPYC).", "r²SCAN+U single point (16 atoms, 200 k-points, spin-polarised): 61 s on 16 vCPUs (Intel Xeon).", "Together these used 23 vCPU-minutes."]}}